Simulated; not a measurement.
{"formula": "Y2Pt9Sn", "space_group": "P4/mmm", "property": "relaxed structure and formation energy", "method": {"name": "r²SCAN", "program": "our DFT code", "known_error": "On alloys and other crystals with few anions or none in our tests, it missed measured formation enthalpies by 0.05 eV per atom and volumes by 1.5% on average. Its competing phases and elements may have used any of our builds. Put on one zero, their energies agreed within 0.13 meV per atom in nine of ten, but about one magnetic run in fifty ended in another state."}, "notes": ["A learned potential took the relaxation's first steps, and DFT finished it. No distortion of lower symmetry was looked for, except any that an order of spins or orbitals brings, so the crystal may be unstable against one.", "The values with spin–orbit coupling rest on a further run, with no atom moved. All the others leave it out. In our tests on six compounds, our DFT code and VASP differed by 0.01 eV per atom on average in the coupling's effect on the formation energy.", "The hull is built from a list of measured and predicted phases of these elements, in the same method. Most of those were relaxed by a learned potential and then loosely by DFT, which in a few left the potential's cell as it was.", "In our tests the cohesive energies of 22 transition metals missed by 0.4 eV per atom on average, and a compound carries its elements' errors in proportion.", "The states at the Fermi level are averaged over about 0.1 eV.", "A label such as Pt1 counts that element's sites, in the structure's order.", "The formation energy is relative to hcp Y (ferromagnetic in r²SCAN, unlike the real metal; the moments lower that metal by about 40 meV per Y atom), fcc Pt and grey Sn.", "Our list of phases has no other structure of this formula, so none was compared.", "r²SCAN puts grey tin, the reference for Sn, about 0.1 eV per atom too far below white tin, the metal (against the real difference in Mehl et al., arXiv:2010.07168). So a metal's formation energy can be about 0.1 eV too high for each Sn atom, as our fit to measured intermetallics also finds, with a wide scatter. That changes its energy above the hull only where elemental Sn is a competing phase."], "structure": {"cell": {"a": 4.078, "c": 12.188}, "sites": [["Y", "2g", 0, 0, 0.3325], ["Pt", "1c", 0.5, 0.5, 0], ["Pt", "2e", 0, 0.5, 0.5], ["Pt", "2h", 0.5, 0.5, 0.3291], ["Pt", "4i", 0, 0.5, 0.1611], ["Sn", "1a", 0, 0, 0]], "relaxed_in": "r²SCAN", "before_relaxation": {"source": "a calculated one from the Alexandria database", "space_group": "P4/mmm", "cell": {"a": 4.108, "c": 12.296}, "sites": [["Y", "2g", 0, 0, 0.333], ["Pt", "1c", 0.5, 0.5, 0], ["Pt", "2e", 0, 0.5, 0.5], ["Pt", "2h", 0.5, 0.5, 0.3293], ["Pt", "4i", 0, 0.5, 0.1619], ["Sn", "1a", 0, 0, 0]]}}, "values": {"formation_energy_eV_per_atom": -0.836, "energy_above_hull_meV_per_atom": 0, "cohesive_energy_eV_per_atom": 6.05, "band_gap_eV": 0.0, "states_at_fermi_level_per_eV_per_atom": 0.56, "unenhanced_sommerfeld_coefficient_mJ_per_K2_per_mol_of_atoms": 1.31, "density_g_per_cm3": 16.81, "volume_Å3_per_atom": 16.89, "magnetic_order": "none", "formation_energy_with_spin_orbit_eV_per_atom": -0.791, "band_gap_with_spin_orbit_eV": 0.0, "states_at_fermi_level_with_spin_orbit_per_eV_per_atom": 0.59, "dimensions_of_bonding": 3, "is_polar": false, "nearest_neighbours_Å": {"Pt–Pt": 2.83, "Pt–Sn": 2.83, "Y–Pt": 2.88}, "neighbours": {"Y": "12 Pt (4 at 2.88, 4 at 2.89 and 4 at 2.92 Å) [cuboctahedron]", "Pt1": "8 Pt at 2.83 Å and 4 Sn at 2.88 Å [cuboctahedron]", "Pt2": "8 Pt (4 at 2.88 and 4 at 2.91 Å) and 4 Y at 2.89 Å [cuboctahedron]", "Pt3": "4 Y at 2.88 Å and 8 Pt (4 at 2.89 and 4 at 2.91 Å) [cuboctahedron]", "Pt4": "8 Pt (2 at 2.83, 4 at 2.88 and 2 at 2.89 Å), 2 Sn at 2.83 Å and 2 Y at 2.92 Å [cuboctahedron]", "Sn": "12 Pt (8 at 2.83 and 4 at 2.88 Å) [cuboctahedron]"}, "lowest_mixture_of_other_formulas": [{"formula": "YPt3", "space_group": "Pm-3m", "share_of_atoms": 0.667, "formation_energy_eV_per_atom": -1.057, "structure_is_from": "the Materials Project"}, {"formula": "Pt3Sn", "space_group": "Pm-3m", "share_of_atoms": 0.333, "formation_energy_eV_per_atom": -0.393, "structure_is_from": "the Materials Project"}], "energy_above_that_mixture_meV_per_atom": -1}, "notes_on_the_results": {"notes": ["The relaxed crystal is itself among the listed phases, one from Alexandria.", "No lower state came from starting with parallel spins."]}, "run_times": {"relaxation_and_ground_state": ["The learned potential PET-MAD, first guess at the structure, which DFT may not use (12 atoms): 13 s on 4 vCPUs (AMD EPYC).", "Our DFT code, r²SCAN single point, 5 runs (12 atoms): from 10 s (50 k-points, spin-polarised) to 26 s (432 k-points) on 4 vCPUs (Intel Xeon), summing to 87 s.", "Our DFT code, r²SCAN relaxation (12 atoms, 243 k-points, 5 steps): 17 s on 16 vCPUs (Intel Xeon).", "Our DFT code, r²SCAN single point with band energies (12 atoms, 256 k-points, bands at 130 k-points): 9 s on 16 vCPUs (AMD EPYC).", "Our DFT code, r²SCAN single point with density of states (12 atoms, 147 k-points, 1,176-point k-mesh for the density of states): 9 s on 16 vCPUs (Intel Xeon).", "Our DFT code, r²SCAN+SOC single point with density of states (12 atoms, 147 k-points, 1,176-point k-mesh for the density of states): 60 s on 16 vCPUs (Intel Xeon).", "Together these used 32 vCPU-minutes."]}}